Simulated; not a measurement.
{"step": "SiCl2OCH(CH3)2* → SiClOCH(CH3)2* + Cl*", "face": "C54-TiSi₂(131)", "about": "Part of a network of reactions for the thermal atomic layer deposition of TiSi2 on itself. The slab was cut from the crystal at rev-vdW-DF2's lattice (a = 4.805, b = 8.267, c = 8.541 Å), and is 7.5 Å thick, with its lowest 50% of atoms held and Si and Ti outermost. In rev-vdW-DF2 its surface energy is 10% above that of the lowest face that was tried, (111), at chemical potentials midway between those of the film's equilibria with its two neighbouring solids. In rev-vdW-DF2's tests of this slab with Cl, CO and an adatom, a finer k-mesh than the energies' moved an energy of adsorption by up to 0.01 eV (0.8%), a wider cell (where the site was the same) by 0.008 eV (0.5%), and more held layers by 0.01 eV (0.7%), where the percentages are of those energies' mean size. By rev-vdW-DF2's static energies this ending would take up more Si even at the film's Si-poor limit, so a lone fragment here binds to a face that would probably be partly covered. The film is taken to be this form of the crystal, though it may grow in another, or be amorphous.", "method": "Plane-wave PAW DFT in our DFT code. rev-vdW-DF2 made the structures and vibrations, from starts that learned potentials proposed, and r²SCAN+rVV10, optB88-vdW and RPBE are single points on those structures. optB88-vdW is close kin to rev-vdW-DF2, so their agreement shows little, and RPBE has no dispersion, so it binds large fragments too weakly. A star marks what is adsorbed. Each fragment is alone in its cell on a clean face, where a film that grows is crowded and rough. Energies are electronic, with no zero-point energy unless they say so. The slab is Ti24Si48, with its lowest 36 atoms held, in a cell of 1.11 nm² by 25 Å, with a dipole correction. Its k-mesh is 2×2 shifted for structures and 3×3 shifted for energies, which are extrapolated from a Gaussian smearing of 0.2 eV. Each energy had a search for lower electronic states. rev-vdW-DF2's also tested for a magnet, and the other methods have spin only where it found one. Wavenumbers are with the slab held still, so by the reduced mass the stretch of a bond to one of its atoms is too low, by up to about half where that atom is much the lighter. Reactants and products are each at their lowest found, and apart, from runs that aren't among those timed here. Atoms count as bonded within 1.22 times the sum of their covalent radii plus 0.1 Å, and hollows of different stacking aren't told apart.", "search": "The learned potential PET-MAD began 18 scans and 40 guesses with the bonds half made, and refined the lowest, which it also tried at 24 other places. Another learned potential climbed from 32 copies of the lowest tops. DFT tried 3 of the lowest paths, and a lower one may exist. Moves between sites and conformers are taken to be faster than the step. One calculator jumped between all these structures, which is the likely cause of any warning on its trajectory's energy.", "known_errors": ["Against 15 barriers of small molecules on Ru, Rh, Ir and NiAl, derived from measurements (three are those of functionals that match molecular beams, one of them RPBE), the mean absolute error was 0.41 eV (46% of the mean size) in rev-vdW-DF2, 0.50 (55%) in r²SCAN+rVV10, 0.35 (39%) in optB88-vdW and 0.16 (18%) in RPBE. On average rev-vdW-DF2 put the 7 from the gas 0.56 eV (77%) too low, the 5 splittings on the surface 0.29 eV (31%) too low and the 3 recombinations 0.28 eV (22%) too high. In rev-vdW-DF2, 29 differences between them of over 0.2 eV (0.87 on average) were 58% off, and 86% had the right sign. So rev-vdW-DF2 missed our pass mark (0.2 eV and 25%, with differences under 50% off and 85% right in sign). RPBE met it. Trends between faces are barely tested. No measured case had a halogen, a precursor or a large ligand, or was on Mo or a silicide.", "A random 162 steps were searched again on PET-MAD alone, about three times as hard and from another seed. In rev-vdW-DF2 its top was over 0.1 eV lower (about 14% of a typical barrier) in 24, and that much higher in 11. Only 10 of the lower ones were converged saddles that lead to the products, and those were at most 0.5 eV lower.", "As a test of the program alone, VASP made r²SCAN+rVV10 single points on the same structures for 1099 steps of smaller fragments without spin. Its barriers differed from our DFT code's by a mean 0.004 eV (0.6% of their mean size), and by at most 0.03."], "outcome": "The top is a saddle that was converged on DFT's forces, with a negative curvature along its mode. DFT relaxations from its two sides gave the structures before and after it. Those could stop at 0.05 eV/Å, so either may be a shelf and no true minimum.", "top_above_the_reactants_eV": {"rev-vdW-DF2": 0.01, "r²SCAN+rVV10": 0.03, "optB88-vdW": 0.01, "RPBE": 0.02, "range": "0.02 eV, of values near zero (0.02 eV without RPBE)"}, "reaction_energy_eV": {"rev-vdW-DF2": -0.86, "r²SCAN+rVV10": -1.06, "optB88-vdW": -0.83, "RPBE": -0.96, "range": "0.23 eV, 25% of their mean size (0.23 eV without RPBE)", "signs": "agree"}, "rates": {"about": "By transition-state theory, at kT/h over the highest in free energy of the top and the two sides, with no tunnelling, diffusion or count of equivalent paths. Where two fragments meet, a constant is per site, and is to be multiplied by both coverages. The adsorbate's atoms vibrate harmonically on a rigid slab, with imaginary modes and those under 50 cm⁻¹ raised to that, which understates the entropy of what is loosely bound.", "°C": [200, 300, 400], "forward": {"rev-vdW-DF2_zero_point_change_to_the_top_eV": -0.01, "rev-vdW-DF2_prefactor_over_the_top_at_300_°C_per_s": "3.7e+12", "log10_rate_constant_per_s": {"rev-vdW-DF2": [12.5, 12.6, 12.6], "r²SCAN+rVV10": [12.3, 12.4, 12.4], "optB88-vdW": [12.6, 12.6, 12.6], "RPBE": [12.5, 12.5, 12.5], "range": [0.3, 0.2, 0.2], "range_without_RPBE": [0.3, 0.2, 0.2]}}, "backward": {"rev-vdW-DF2_zero_point_change_to_the_top_eV": 0.0, "rev-vdW-DF2_prefactor_over_the_top_at_300_°C_per_s": "1.7e+12", "log10_rate_constant_per_s": {"rev-vdW-DF2": [2.9, 4.6, 5.7], "r²SCAN+rVV10": [0.6, 2.6, 4.1], "optB88-vdW": [3.3, 4.8, 5.9], "RPBE": [1.9, 3.7, 4.9], "range": [2.7, 2.2, 1.8], "range_without_RPBE": [2.7, 2.2, 1.8]}}}, "in_rev-vdW-DF2": {"apart": {"SiCl2OCH(CH3)2*": "O to 1 Ti; Si to 2 Ti; Cl to 1 Ti", "SiClOCH(CH3)2*": "O to 1 Ti; Si to 3 Si and 2 Ti; Cl to 1 Ti", "Cl*": "Cl to 1 Ti"}, "along_the_path": {"before": {"eV_against_the_top_on_the_structures_mesh": -0.01, "parting_Si12–Cl13_Å": 2.43, "bonded": "O to 1 Ti; Si to 2 Ti; Cl to 1 Ti"}, "top": {"eV_against_the_top_on_the_structures_mesh": 0.0, "parting_Si12–Cl13_Å": 2.66, "bonded": "O to 1 Ti; Si to 2 Ti; Cl to 1 Ti"}, "after": {"eV_against_the_top_on_the_structures_mesh": -0.35, "parting_Si12–Cl13_Å": 4.66, "bonded": "O to 1 Ti; Si to 1 Si and 2 Ti; Cl to 1 Ti"}}, "at_the_top": {"bonds_to_the_slab_Å": {"O11–Ti(s)": [2.1], "Si12–Ti(s)": [2.5, 2.89], "Cl13–Ti(s)": [2.44]}, "own_bonds_Å": {"C1–C5": 1.51, "C5–C7": 1.52, "C5–O11": 1.49, "O11–Si12": 1.73, "Si12–Cl13": 2.66, "Si12–Cl14": 2.1}, "bader_charge_e": -0.81, "bader_charges_e": {"C1": 0.02, "C5": 0.4, "C7": 0.02, "O11": -1.34, "Si12": 1.36, "Cl13": -0.65, "Cl14": -0.73}, "work_function_eV": {"clean": 4.38, "with_it": 4.27}, "d_band_centre_of_the_bonded_atoms_when_clean_eV": 1.04, "largest_move_of_a_slab_atom_Å": 0.17, "wavenumbers_cm-1": "84i 25 48 60 71 95 112 132 148 168 195 232 239 267 332 370 424 441 496 619 802 878 911 916 1075 1131 1163 1318 1329 1354 1368 1423 1427 1439 1448 2931 2935 2982 3001 3013 3022 3023", "structure_Å": "C1 0.00 0.00 3.29; H2 -0.93 -0.52 3.02; H3 0.17 0.83 2.58; H4 -0.13 0.44 4.29; C5 1.17 -0.95 3.32; H6 0.99 -1.75 4.06; C7 2.51 -0.29 3.58; H8 2.72 0.46 2.79; H9 3.33 -1.02 3.59; H10 2.49 0.23 4.55; O11 1.27 -1.67 2.02; Si12 1.47 -3.36 1.72; Cl13 -1.12 -3.71 2.23; Cl14 2.08 -4.10 3.59; Ti(s) 1.38 -1.02 0.02; Ti(s) 2.30 -3.99 -0.56; Ti(s) -2.16 -4.23 0.08"}}, "run_times": ["a search for a fragment's poses with the learned potential PET-MAD (86 atoms): 993 s on 16 vCPUs (Intel Xeon).", "a search for a step's saddles with the learned potential PET-MAD (86 atoms): 746 s on 16 vCPUs (Intel Xeon).", "rev-vdW-DF2 search for a saddle and its ends in our DFT code, with the learned potential PET-MAD choosing the steps (86 atoms): 509 s on 16 vCPUs (Intel Xeon).", "rev-vdW-DF2 relaxation of a slab in our DFT code (72 atoms): 31 s on 16 vCPUs (AMD EPYC).", "rev-vdW-DF2 single point on a slab in our DFT code, with a search for lower electronic states, 3 runs (72 to 86 atoms): 14 to 344 s each on 16 vCPUs (AMD EPYC).", "r²SCAN+rVV10 single point on a slab in our DFT code, with a search for lower electronic states, 2 runs (72 to 86 atoms): 104 to 157 s each on 16 vCPUs (AMD EPYC).", "optB88-vdW single point on a slab in our DFT code, with a search for lower electronic states, 2 runs (72 to 86 atoms): 31 to 36 s each on 16 vCPUs (AMD EPYC).", "RPBE single point on a slab in our DFT code, with a search for lower electronic states, 2 runs (72 to 86 atoms): 30 to 40 s each on 16 vCPUs (AMD EPYC, Intel Xeon).", "searches for saddles and their ends with a learned potential, and not DFT (86 atoms): 24 s on one shared H100.", "rev-vdW-DF2 force constants of an adsorbate by finite differences in our DFT code, 3 runs (86 atoms): 428 to 1,279 s each on 16 vCPUs (AMD EPYC, Intel Xeon)."]}